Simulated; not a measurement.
{"formula": "Ca2Ir2In", "space_group": "C2/c", "property": "plasma frequency and Fermi velocity", "method": {"name": "r²SCAN", "program": "The DFT code and BoltzTraP2 26.3.1", "known_error": "In our tests on 28 metals, its plasma frequencies missed the measured ones by 13% in the median and were mostly too high, most of all in the magnets Fe and FeSn, at 1.7 and 2.6 times the measured."}, "notes": ["BoltzTraP2 interpolated the bands from 690 irreducible k-points. The sums over the Fermi surface are at 300 K, without spin–orbit coupling. The plasma frequency is Drude's, unscreened. All electrons are taken to have one mean free path λ, which isn't calculated. Correlations that make electrons heavier are left out."], "structure": {"cell": {"a": 10.205, "b": 5.668, "c": 7.988, "beta": 104.1}, "sites": [["Ca", "8f", 0.1473, 0.1458, 0.1457], ["Ir", "8f", 0.144, 0.345, 0.5103], ["In", "4e", 0, 0.6178, 0.25]], "relaxed_in": "r²SCAN", "starting_structure": "a calculated one, made by putting other elements into a structure from the Materials Project or the Crystallography Open Database and relaxing it with the learned potential PET-OMat"}, "values": {"plasma_frequency_eV": 2.66, "rms_fermi_velocity_1e5_m_per_s": 3.31, "resistivity_times_mean_free_path_1e-16_ohm_m2": 25.6, "lowest_plasma_frequency_eV": 2.15, "highest_plasma_frequency_eV": 3.16, "resistivity_times_mean_free_path_along_best_axis_1e-16_ohm_m2": 20.0, "resistivity_times_mean_free_path_along_worst_axis_1e-16_ohm_m2": 36.3}, "ground_state": {"method": "r²SCAN", "program": "dft", "energy_above_hull_meV_per_atom": 33, "magnetic_order": "none"}, "notes_on_the_results": {"notes": ["The plasma frequency is 3.16 eV at 17° from a, 2.58 along b and 2.15 at 17° from the normal to the ab plane, with a root mean square of 2.66. On their own k-mesh, these sums have 0.56 states per eV and atom at the Fermi level.", "The resistivity times λ is 20.0 × 10⁻¹⁶ Ω m² at 13° from a, 25.3 along b and 36.3 at 13° from the normal to the ab plane, with a harmonic mean of 25.6.", "The remaining notes are on the crystal's structure and ground state.", "Another structure of this formula, one from Alexandria in space group Immm, lies 21 meV per atom below the crystal."]}, "run_times": {"this_property": ["r²SCAN single point with band energies, 5 runs (10 atoms, 200 k-points): from 15 s (bands at 93 k-points) to 24 s (bands at 320 k-points) on 16 vCPUs, summing to 90 s.", "BoltzTraP2, band interpolation and Boltzmann transport, 3 runs (10 atoms, 6 bands): from 3 s (93 irreducible k-points) to 5 s (690 irreducible k-points) on 4 vCPUs (AMD EPYC), summing to 11 s.", "Together these used 25 vCPU-minutes."]}}